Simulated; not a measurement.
{"formula": "Rb3CrF6", "space_group": "Fm-3m", "property": "Bader charges", "method": {"name": "r²SCAN+U (U = 1 eV on Cr), with Bader's analysis of the density", "program": "our DFT code", "known_error": "In our tests on over 100 crystals, our DFT code's and VASP's mean charges of an element differed by 0.01 e in the median, and by about 0.3 e at most, in perchlorates, where our DFT code's match a calculation with all the electrons."}, "notes": ["A Bader charge is not an oxidation state: in a salt it's usually smaller, and in an alloy it also counts how the atoms share the space.", "Our own script averages the atoms' charges, and gives any maximum of the density on a bond between two like atoms of a non-metal or metalloid to those atoms.", "The remaining notes are on the crystal's structure and ground state.", "In our tests on five chlorides and bromides, the gap in r²SCAN with a U was up to 1.5 eV too narrow. We have tested no fluoride, whose gap may be several eV too narrow.", "r²SCAN+U can choose the wrong magnetic order, or give one to a crystal that really has none."], "caution": "The crystal's structure or ground state is in some doubt; see the notes after the results.", "values": {"mean_charges_e": {"Rb": 0.91, "Cr": 2.04, "F": -0.8}, "mean_basin_volumes_Å3": {"Rb": 26.3, "Cr": 7.4, "F": 16.3}}, "structure": {"cell": {"a": 9.035}, "sites": [["Rb", "4a", 0, 0, 0], ["Rb", "8c", 0.25, 0.25, 0.25], ["Cr", "4b", 0.5, 0.5, 0.5], ["F", "24e", 0.2884, 0, 0]], "relaxed_in": "r²SCAN+U (U = 1 eV on Cr)", "starting_structure": "a calculated one from the Materials Cloud three-dimensional crystals database, as copied in the data set Massive Atomic Diversity"}, "ground_state": {"method": "r²SCAN+U", "program": "our DFT code", "energy_above_hull_meV_per_atom": 13, "magnetic_order": "ferromagnetic", "kind_of_order_is_decided_in_this_method": false}, "notes_on_the_results": {"notes": ["The remaining notes are on the crystal's structure and ground state.", "The crystal lies 13 meV per atom above another structure of this formula, one built by analogy with a form of Na₃CrF₆, in space group P2_1/c.", "The magnetic order is undecided, since the lowest states are too close to rank with confidence."]}, "run_times": {"this_property": ["Our DFT code, r²SCAN+U single point with Bader charges (10 atoms, 6×6×6 k-mesh, spin-polarised): 13 s on 4 vCPUs (AMD EPYC)."]}}